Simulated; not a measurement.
{"step": "AlH(Me-amd)* → AlH* + Me-amd*", "abbreviations": {"Me-amd": "N,N'-dimethylacetamidinate, C4H9N2"}, "face": "NiAl(100)", "about": "Part of a network of reactions for the thermal atomic layer deposition of NiAl on itself. The slab was cut from the crystal at rev-vdW-DF2's lattice (a = 2.881 Å), and is 8.6 Å thick, with its lowest 57% of atoms held and Al outermost. In rev-vdW-DF2 its surface energy is 26% above that of the lowest face that was tried, (110), at chemical potentials midway between those of the film's equilibria with its two neighbouring solids. In rev-vdW-DF2's tests of this slab with Cl, CO and an adatom, a finer k-mesh than the energies' moved an energy of adsorption by up to 0.02 eV (1.4%), a wider cell (where the site was the same) by 0.007 eV (0.4%), and more held layers by 0.03 eV (1.9%), where the percentages are of those energies' mean size.", "method": "Plane-wave PAW DFT in our DFT code. rev-vdW-DF2 made the structures and vibrations, from starts that learned potentials proposed, and r²SCAN+rVV10, optB88-vdW and RPBE are single points on those structures. optB88-vdW is close kin to rev-vdW-DF2, so their agreement shows little, and RPBE has no dispersion, so it binds large fragments too weakly. A star marks what is adsorbed. Each fragment is alone in its cell on a clean face, where a film that grows is crowded and rough. Energies are electronic, with no zero-point energy unless they say so. The slab is Al48Ni36, with its lowest 48 atoms held, in a cell of 1.00 nm² by 27.5 Å, with a dipole correction. Its k-mesh is 2×2 shifted for structures and 3×3 shifted for energies, which are extrapolated from a Gaussian smearing of 0.2 eV. Each energy had a search for lower electronic states. rev-vdW-DF2's also tested for a magnet, and the other methods have spin only where it found one. Wavenumbers are with the slab held still, so by the reduced mass the stretch of a bond to one of its atoms is too low, by up to about half where that atom is much the lighter. Reactants and products are each at their lowest found, and apart, from runs that aren't among those timed here. Atoms count as bonded within 1.22 times the sum of their covalent radii plus 0.1 Å, and hollows of different stacking aren't told apart.", "search": "The learned potential PET-MAD began 32 scans, and refined the lowest, which it also tried at 24 other places. Another learned potential climbed from 32 copies of the lowest tops. DFT tried 3 of the lowest paths, and a lower one may exist. Moves between sites and conformers are taken to be faster than the step. One calculator jumped between all these structures, which is the likely cause of any warning on its trajectory's energy.", "known_errors": ["Against 15 barriers of small molecules on Ru, Rh, Ir and NiAl, derived from measurements (three are those of functionals that match molecular beams, one of them RPBE), the mean absolute error was 0.41 eV (46% of the mean size) in rev-vdW-DF2, 0.50 (55%) in r²SCAN+rVV10, 0.35 (39%) in optB88-vdW and 0.16 (18%) in RPBE. On average rev-vdW-DF2 put the 7 from the gas 0.56 eV (77%) too low, the 5 splittings on the surface 0.29 eV (31%) too low and the 3 recombinations 0.28 eV (22%) too high. In rev-vdW-DF2, 29 differences between them of over 0.2 eV (0.87 on average) were 58% off, and 86% had the right sign. So rev-vdW-DF2 missed our pass mark (0.2 eV and 25%, with differences under 50% off and 85% right in sign). RPBE met it. Trends between faces are barely tested. No measured case had a halogen, a precursor or a large ligand, or was on Mo or a silicide.", "In all 26 whole reactions that were checked against tabulated enthalpies (of metal halides, carbonyls and RuO₄), all four methods put the way from the gaseous precursor to the film too far uphill, by a mean 1.6 to 1.9 eV a molecule (47% to 57% of the mean size). Their spread doesn't show this error, and how it's shared among the steps is unknown.", "A random 162 steps were searched again on PET-MAD alone, about three times as hard and from another seed. In rev-vdW-DF2 its top was over 0.1 eV lower (about 14% of a typical barrier) in 24, and that much higher in 11. Only 10 of the lower ones were converged saddles that lead to the products, and those were at most 0.5 eV lower.", "As a test of the program alone, VASP made r²SCAN+rVV10 single points on the same structures for 1099 steps of smaller fragments without spin. Its barriers differed from our DFT code's by a mean 0.004 eV (0.6% of their mean size), and by at most 0.03."], "outcome": "The top is a saddle that was converged on DFT's forces, with a negative curvature along its mode. DFT relaxations from its two sides gave the structures before and after it. Those could stop at 0.05 eV/Å, so either may be a shelf and no true minimum.", "top_above_the_reactants_eV": {"rev-vdW-DF2": 0.66, "r²SCAN+rVV10": 0.72, "optB88-vdW": 0.72, "RPBE": 0.45, "range": "0.27 eV, 42% of their mean size (0.06 eV without RPBE)"}, "reaction_energy_eV": {"rev-vdW-DF2": -0.22, "r²SCAN+rVV10": -0.18, "optB88-vdW": -0.24, "RPBE": -0.43, "range": "0.25 eV, 93% of their mean size (0.06 eV without RPBE)", "signs": "agree"}, "rates": {"about": "By transition-state theory, at kT/h over the highest in free energy of the top and the two sides, with no tunnelling, diffusion or count of equivalent paths. Where two fragments meet, a constant is per site, and is to be multiplied by both coverages. The adsorbate's atoms vibrate harmonically on a rigid slab, with imaginary modes and those under 50 cm⁻¹ raised to that, which understates the entropy of what is loosely bound.", "°C": [200, 300, 400], "forward": {"rev-vdW-DF2_zero_point_change_to_the_top_eV": 0.0, "rev-vdW-DF2_prefactor_over_the_top_at_300_°C_per_s": "6.5e+13", "log10_rate_constant_per_s": {"rev-vdW-DF2": [6.7, 8.0, 8.9], "r²SCAN+rVV10": [6.0, 7.4, 8.4], "optB88-vdW": [6.1, 7.5, 8.5], "RPBE": [8.9, 9.8, 10.5], "range": [2.9, 2.4, 2.1], "range_without_RPBE": [0.7, 0.6, 0.5]}}, "backward": {"rev-vdW-DF2_zero_point_change_to_the_top_eV": 0.04, "rev-vdW-DF2_prefactor_over_the_top_at_300_°C_per_s": "2.2e+13", "log10_rate_constant_per_s": {"rev-vdW-DF2": [3.5, 5.2, 6.4], "r²SCAN+rVV10": [3.3, 5.0, 6.3], "optB88-vdW": [2.7, 4.6, 5.9], "RPBE": [3.6, 5.3, 6.5], "range": [0.9, 0.7, 0.6], "range_without_RPBE": [0.8, 0.6, 0.5]}}}, "in_rev-vdW-DF2": {"apart": {"AlH(Me-amd)*": "Al to 3 Al; N to 1 Al (×2); C to 1 Al", "AlH*": "Al to 4 Al", "Me-amd*": "N to 2 Al (×2); C to 1 Al"}, "along_the_path": {"before": {"eV_against_the_top_on_the_structures_mesh": -0.01, "parting_Al1–N6_Å": 2.24, "bonded": "Al to 2 Al; N to 1 Al (×2)"}, "top": {"eV_against_the_top_on_the_structures_mesh": 0.0, "parting_Al1–N6_Å": 2.53, "bonded": "Al to 2 Al; N to 1 Al (×2)"}, "after": {"eV_against_the_top_on_the_structures_mesh": -0.92, "parting_Al1–N6_Å": 4.49, "bonded": "Al to 4 Al; N to 1 Al (×2)"}}, "at_the_top": {"bonds_to_the_slab_Å": {"Al1–Al(s)": [2.52, 2.6], "N6–Al(s)": [1.99], "N12–Al(s)": [1.97]}, "own_bonds_Å": {"C2–N6": 1.48, "N6–C7": 1.36, "C7–C8": 1.5, "C7–N12": 1.33, "N12–C13": 1.47, "Al1–H17": 1.61}, "bader_charge_e": -1.21, "bader_charges_e": {"Al1": 0.54, "C2": 0.29, "N6": -1.4, "C7": 0.97, "C8": 0.01, "N12": -1.38, "C13": 0.31}, "work_function_eV": {"clean": 4.22, "with_it": 3.38}, "largest_move_of_a_slab_atom_Å": 0.15, "wavenumbers_cm-1": "78i 68 76 108 122 150 168 186 214 236 242 259 276 306 362 405 435 517 520 550 617 812 953 999 1022 1079 1090 1105 1126 1138 1331 1351 1374 1402 1410 1425 1428 1435 1447 1461 1498 1754 2899 2905 2948 2950 2974 2998 2998 3029 3062", "structure_Å": "Al1 0.00 0.00 2.10; C2 0.78 -3.04 2.84; H3 -0.18 -3.26 2.35; H4 1.35 -3.99 2.92; H5 0.55 -2.66 3.85; N6 1.49 -2.04 2.03; C7 2.52 -1.38 2.63; C8 2.96 -1.79 4.01; H9 2.34 -1.30 4.78; H10 2.87 -2.87 4.14; H11 4.01 -1.51 4.19; N12 3.11 -0.36 2.01; C13 3.99 0.51 2.81; H14 3.58 0.68 3.81; H15 5.02 0.11 2.88; H16 4.05 1.49 2.31; H17 0.09 -0.03 3.71; Al(s) -1.11 -0.89 0.01; Al(s) 0.60 1.56 0.10; Al(s) 1.41 -2.39 0.07; Al(s) 3.00 -0.06 0.07"}}, "run_times": ["a search for a fragment's poses with the learned potential PET-MAD (101 atoms): 821 s on 16 vCPUs (Intel Xeon).", "a search for a step's saddles with the learned potential PET-MAD (101 atoms): 1,214 s on 16 vCPUs (AMD EPYC).", "rev-vdW-DF2 search for a saddle and its ends in our DFT code, with the learned potential PET-MAD choosing the steps (101 atoms): 718 s on 16 vCPUs (AMD EPYC).", "rev-vdW-DF2 relaxation of a slab in our DFT code (84 atoms): 53 s on 16 vCPUs (Intel Xeon).", "rev-vdW-DF2 single point on a slab in our DFT code, with a search for lower electronic states, 3 runs (84 to 101 atoms): 37 to 667 s each on 16 vCPUs (AMD EPYC, Intel Xeon).", "r²SCAN+rVV10 single point on a slab in our DFT code, with a search for lower electronic states, 2 runs (84 to 101 atoms): 130 to 193 s each on 16 vCPUs (AMD EPYC, Intel Xeon).", "optB88-vdW single point on a slab in our DFT code, with a search for lower electronic states, 2 runs (84 to 101 atoms): 42 to 73 s each on 16 vCPUs (AMD EPYC, Intel Xeon).", "RPBE single point on a slab in our DFT code, with a search for lower electronic states, 2 runs (84 to 101 atoms): 44 to 52 s each on 16 vCPUs (Intel Xeon).", "searches for saddles and their ends with a learned potential, and not DFT (101 atoms): 28 s on one shared H100.", "rev-vdW-DF2 force constants of an adsorbate by finite differences in our DFT code, 3 runs (101 atoms): 506 to 797 s each on 16 vCPUs (AMD EPYC, Intel Xeon)."]}